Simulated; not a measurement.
{"formula": "WSb2S", "space_group": "C2/m", "property": "optical response and colour of a metal", "method": {"name": "r²SCAN", "program": "dft", "known_error": "In our tests on 21 metals, its reflectance near 633 nm missed the measured one by 4 percentage points in the median, but by 19 to 28 in copper, TiN and AuAl₂, and in an earlier test by 38 in VN."}, "notes": ["The spectrum is that of independent particles, without local fields or spin–orbit coupling. The free electrons' damping isn't calculated, but taken as 0.1 eV. The transitions between bands are smeared by 0.1 eV, and their lifetimes, which would smooth peaks and dips, are left out.", "A reflectance is a flat surface's at normal incidence, and the colour is that of its mirror reflection in daylight. They and ε are means over polarisations. The film is free-standing and has that mean ε, and the sunlight is AM1.5G. The sphere is far smaller than the wavelength, and a value for a range is a mean over photon energy.", "The lowest plasmon is taken as the first energy at which ε₁ rises through zero with an ε₂ under 2, or under 5 if that zero is sharp. The strongest peak of energy loss can lie far higher. Over 8 eV ε₁ often grazes zero, so the plasmon can be many eV wide, and another zero could have counted. Its energy hasn't been tested against measurement."], "structure": {"cell": {"a": 18.462, "b": 3.231, "c": 6.538, "beta": 94.05}, "sites": [["W", "4i", 0.2439, 0, 0.3318], ["Sb", "4i", 0.0224, 0, 0.7962], ["Sb", "4i", 0.1731, 0, 0.925], ["S", "4i", 0.3441, 0, 0.5869]], "relaxed_in": "r²SCAN", "starting_structure": "a calculated one from the Alexandria database"}, "values": {"unscreened_plasma_energy_of_free_electrons_eV": 3.46, "least_unscreened_plasma_energy_over_polarisations_eV": 0.81, "polarisation_of_plasmon_and_onset": "in the direction in which the crystal conducts best", "lowest_plasmon_eV": 18.85, "interband_onset_eV": null, "reflectance_percent": {"450 nm": 46, "550 nm": 45, "633 nm": 46, "650 nm": 46}, "permittivity_at_633_nm": {"ε1": 10, "ε2": 13}, "interband_ε2": {"0.5 eV": 12, "0.75 eV": 17, "1 eV": 15, "1.25 eV": 8.7, "1.5 eV": 8.1, "2 eV": 12, "3 eV": 15, "5 eV": 11}, "colour_CIELAB": {"L*": 73, "a*": 1, "b*": 0, "C*": 1}, "sunlight_absorbed_by_an_opaque_piece_percent": 53, "daylight_through_a_10_nm_film_percent": 31, "width_of_hyperbolic_range_eV": 0.29, "absorption_of_a_small_sphere_in_water_um2_per_um3": {"400 to 700 nm": 11, "700 to 1350 nm": 3.4}, "mean_interband_ε2_from_800_to_2500_nm": 12}, "ground_state": {"method": "r²SCAN", "program": "dft", "energy_above_hull_meV_per_atom": 54, "magnetic_order": "none"}, "notes_on_the_results": {"notes": ["The free electrons' plasma energy is 3.46 eV (5.7 along b, 1.8 at 17° from c and 0.8 at 21° from a). The plasmon is given for light polarised in the direction in which the crystal conducts best. That polarisation's ε₁ first rises through zero at 2.36 eV, but with an ε₂ of 11 that is too damped to count as a plasmon. The lowest zero that is sharp, or has little loss, is the plasmon at 18.85 eV.", "Up to 8 eV, the mean ε₂ of the transitions between bands has local peaks of 17 at 0.8 eV and 16 at 2.8 eV. For light polarised in the direction in which the crystal conducts best, the ε₂ of the transitions between bands is already over 1 at 0.3 eV, the lowest energy that is looked at, so no onset is given. A clear window, in which it stays under 1 just above the plasmon, is looked for only where the plasmon lies under 5 eV.", "At 633 nm, by axis, ε is −2.8 + 15i along b, 15 + 8.4i perpendicular to the ab plane and 19 + 15i along a. Depending on the polarisation, the reflectance runs from 39 to 53%, a contrast of 14 points.", "The absorption of a small sphere of it in water has no strong, clear peak between 0.5 and 5 eV, but rises to 45 μm² per μm³ by 5 eV. The sphere's plasmon needs ε₁ near −3.5 and a small ε₂.", "From 0.3 eV, the lowest energy that is looked at, to 0.59 eV the crystal is hyperbolic: ε₁ is negative for one polarisation and positive for another, and in both larger in size than ε₂. The loss matters least at 0.36 eV, where ε is −186 + 70i along b and 16 + 4.4i nearly perpendicular to the bc plane. Its upper end is set by the negative ε₁, and just beyond it ε is −38 + 40i along b."]}, "run_times": {"this_property": ["r²SCAN single point with independent-particle optics (8 atoms, 360 k-points, 180-point k-mesh for the optics, 116 bands, k·p interpolation between the k-points): 2.3 min on 4 vCPUs (AMD EPYC)."]}}